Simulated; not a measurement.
{"formula": "K2NaCrCl6", "space_group": "Fm-3m", "property": "effective masses", "method": {"name": "r²SCAN+U+rVV10 without spin–orbit coupling or phonons, as the bare bands' conductivity masses, averaged over each edge's carriers at 300 K", "program": "The DFT code and BoltzTraP2 26.3.1", "known_error": "We have no test on magnets, whose masses depend strongly on the functional and the U."}, "notes": ["The distance to the next band is the least at one k-point, among the states within 0.1 eV of the edge.", "The masses are averaged over magnetic domains.", "The moments are held in their order, which a real crystal may have lost at 300 K. Another order, even of nearly the same energy, can halve or double a heavy mass.", "These masses can depend strongly on the U, and with the same U two codes differed by a quarter in one of our tests. Real carriers in such a crystal may hop as small polarons, which are left out.", "The remaining notes are on the crystal's structure and ground state.", "In our tests on five chlorides and bromides, the gap in r²SCAN with a U was up to 1.5 eV too narrow.", "r²SCAN+U+rVV10 can choose the wrong magnetic order, or give one to a crystal that really has none."], "structure": {"cell": {"a": 9.971}, "sites": [["K", "8c", 0.25, 0.25, 0.25], ["Na", "4a", 0, 0, 0], ["Cr", "4b", 0.5, 0.5, 0.5], ["Cl", "24e", 0.265, 0, 0]], "relaxed_in": "r²SCAN+U+rVV10 (U = 1 eV on Cr)", "starting_structure": "a calculated one from the Materials Project"}, "values": {"electron_mass_mₑ": 1.7, "electron_density_of_states_mass_mₑ": 1.9, "effective_density_of_conduction_states_at_300_K_per_cm3": 6.6e+19, "distance_to_the_next_conduction_band_of_its_spin_eV": 0.18, "hole_mass_mₑ": 2.2, "hole_density_of_states_mass_mₑ": 7.3, "effective_density_of_valence_states_at_300_K_per_cm3": 5e+20, "distance_to_the_next_valence_band_of_its_spin_eV": 0.0}, "ground_state": {"method": "r²SCAN+U+rVV10", "program": "dft", "energy_above_hull_meV_per_atom": 16, "magnetic_order": "antiferromagnetic"}, "notes_on_the_results": {"notes": ["The magnetic cell is twice as large as the crystal's primitive cell. That folds the bands, so the next band can be the same one, brought from another wavevector.", "The remaining notes are on the crystal's structure and ground state.", "The spins lie 7.1 Å or more apart and hardly couple, so they would be paramagnetic at all but the lowest temperatures."]}, "run_times": {"this_property": ["r²SCAN+U+rVV10 single point with band energies, 6 runs (20 atoms, 108 k-points, spin-polarised): from 15 s (bands at 1 k-point) to 3.6 min (bands at 320 k-points) on 16 vCPUs, summing to 8.7 min.", "BoltzTraP2, band interpolation and Boltzmann transport (20 atoms, 26 bands, 347 irreducible k-points): 7 s on 4 vCPUs (AMD EPYC).", "Together these used 2.3 vCPU-hours."]}}